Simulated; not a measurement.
{"formula": "Rb3LaSc2Te6", "space_group": "C2/m", "property": "electric field gradients and quadrupole couplings", "method": {"name": "r²SCAN+rVV10", "program": "dft", "known_error": "In our tests on 74 crystals, 83 quadrupole couplings of various elements lay typically 10% from the measured ones, and within 25% four times in five, though small ones can be far off."}, "notes": ["The gradients are for atoms at rest. Vzz is the tensor's principal value of largest size. A coupling is the size of eQVzz/h, for the isotope's tabulated quadrupole moment Q (Stone, IAEA, INDC(NDS)-0833, 2021). A site's number counts its element's sites in the structure's order.", "Spin–orbit coupling is left out, which can move the gradients at and beside Te. In our tests it moved some heavy elements' by next to nothing, and Bi's in Bi₂Se₃ by over half.", "The remaining notes are on the crystal's structure and ground state.", "The gap in r²SCAN+rVV10 is typically 20 to 30% too narrow, by our tests.", "With spin–orbit coupling a gap in r²SCAN+rVV10 is usually too narrow, so it needn't be nearer the real one than the gap without."], "values": {"sites": {"Rb1": {"Vzz_1e21_V_per_m2": -4.46, "asymmetry": 0.02, "isotope": "87Rb", "quadrupole_coupling_size_MHz": 14.4, "highest_NQR_line_MHz": 7.2}, "Rb2": {"Vzz_1e21_V_per_m2": -4.06, "asymmetry": 0.11, "isotope": "87Rb", "quadrupole_coupling_size_MHz": 13.1, "highest_NQR_line_MHz": 6.56}, "La": {"Vzz_1e21_V_per_m2": 2.79, "asymmetry": 0.18, "isotope": "139La", "quadrupole_coupling_size_MHz": 13.9, "highest_NQR_line_MHz": 2.97}, "Sc": {"Vzz_1e21_V_per_m2": 0.101, "asymmetry": 0.17, "Vzz_axis": "towards a neighbouring Te", "isotope": "45Sc", "quadrupole_coupling_size_MHz": 0.537, "highest_NQR_line_MHz": 0.115}, "Te1": {"Vzz_1e21_V_per_m2": -7.25, "asymmetry": 0.4}, "Te2": {"Vzz_1e21_V_per_m2": -7.12, "asymmetry": 0.32}}}, "structure": {"cell": {"a": 7.695, "b": 13.328, "c": 8.796, "beta": 107.05}, "sites": [["Rb", "2a", 0, 0, 0], ["Rb", "4g", 0, 0.3407, 0], ["La", "2d", 0, 0.5, 0.5], ["Sc", "4h", 0, 0.1676, 0.5], ["Te", "4i", 0.2089, 0, 0.6948], ["Te", "8j", 0.2443, 0.322, 0.698]], "relaxed_in": "r²SCAN+rVV10", "starting_structure": "a calculated one from the Alexandria database"}, "ground_state": {"method": "r²SCAN+rVV10", "program": "dft", "energy_above_hull_meV_per_atom": 18, "magnetic_order": "none"}, "run_times": {"this_property": ["r²SCAN+rVV10 single point with electric field gradients (12 atoms, 100 k-points): 14 s on 16 vCPUs (Intel Xeon)."]}}